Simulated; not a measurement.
{"formula": "InAsS3", "space_group": "Pnma", "property": "spin–orbit splittings at the band edges", "method": {"name": "r²SCAN with spin–orbit coupling", "program": "dft", "known_error": "In our tests on 11 semiconductors with no atom heavier than tellurium, r²SCAN's split-off energies were typically 5% under the measured ones (in Carrier and Wei, arXiv:cond-mat/0403409), while its gaps are usually too narrow, and its spin splittings have had only one test against measurement (Sakano et al., arXiv:1205.3005)."}, "notes": ["The bands, and so the gap, were made self-consistent with spin–orbit coupling, with no atom moved.", "The crystal has an inversion, which with time reversal keeps every level twofold, so no band's spins are split.", "Coordinates of k are in the reciprocal axes of the conventional cell.", "The remaining notes are on the crystal's structure and ground state.", "The gap in r²SCAN+rVV10 is typically 20 to 30% too narrow, by our tests."], "caution": "The crystal's structure or ground state is in some doubt; see the notes after the results.", "structure": {"cell": {"a": 9.501, "b": 3.68, "c": 13.216}, "sites": [["In", "4c", 0.1467, 0.25, 0.0414], ["As", "4c", 0.0479, 0.25, 0.634], ["S", "4c", 0.0011, 0.25, 0.8794], ["S", "4c", 0.1583, 0.25, 0.4807], ["S", "4c", 0.3162, 0.25, 0.2001]], "relaxed_in": "r²SCAN+rVV10", "starting_structure": "a guess, made by putting other elements into another crystal's structure, and relaxing or resizing it with learned potentials"}, "values": {"r²SCAN_gap_without_the_coupling_eV": 1.13, "r²SCAN_gap_with_the_coupling_eV": 1.12, "valence_top_at": "near k = (0.46, 0.08, 0.42)", "conduction_bottom_at": "near k = (0.25, 0, 0)", "valence_spin_splitting_meV": 0, "valence_spin_splitting_coefficient_α_eV_Å": 0, "conduction_spin_splitting_meV": 0, "conduction_spin_splitting_coefficient_α_eV_Å": 0}, "ground_state": {"method": "r²SCAN+rVV10", "program": "dft", "energy_above_hull_meV_per_atom": 43, "magnetic_order": "none"}, "notes_on_the_results": {"notes": ["Without the coupling, neither edge is a threefold level that lies clear of the other bands, so no split-off energy is given.", "The remaining notes are on the crystal's structure and ground state.", "Learned potentials relaxed some other structures of this formula and put them higher, and DFT didn't calculate them, so one may still be lower."]}, "run_times": {"this_property": ["r²SCAN single point, 2 runs (20 atoms): 17 s (20 k-points) and 25 s (84 k-points) on 4 vCPUs (AMD EPYC).", "r²SCAN single point with band energies (20 atoms, 20 k-points, bands at 68 k-points): 10 s on 16 vCPUs (AMD EPYC).", "r²SCAN single point with band energies, 3 runs (20 atoms, 20 k-points): from 14 s (bands at 7 k-points) to 28 s (bands at 18 k-points) on 4 vCPUs (AMD EPYC), summing to 58 s.", "r²SCAN+SOC single point with band energies (20 atoms, 20 k-points, with a search for the band edges over many further k-points): 29 s on 16 vCPUs (AMD EPYC).", "Together these used 17 vCPU-minutes."]}}